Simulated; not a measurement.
{"formula": "Sr2ZnSbP", "space_group": "P2_1/m", "property": "Mössbauer parameters", "of": {"nucleus": "121Sb"}, "method": {"name": "r²SCAN+rVV10", "program": "dft", "known_error": "In our tests its isomer shifts missed 16 measured ones by 0.5 mm/s on average, and its quadrupole couplings missed 83 measured ones of various elements, three of them Sb's, by 10% in the median."}, "notes": ["The parameters are for atoms at rest. Velocities are for the γ ray of 37.13 keV. The coupling is eQVzz, for the ground level's tabulated quadrupole moment Q of −543 mb (Stone, IAEA, INDC(NDS)-0833, 2021).", "The isomer shift is against InSb, from the density at the nucleus by a straight line that is fitted to the measured shifts of 16 sites. In our tests that line put InSb itself at +0.47 mm/s, and not at zero. How well it ranks similar crystals hasn't been tested.", "Spin–orbit coupling is left out, which can move the gradients at and beside Sb. In our tests it moved some heavy elements' by next to nothing, and Bi's in Bi₂Se₃ by over half.", "The remaining notes are on the crystal's structure and ground state.", "Without spin–orbit coupling, a narrow gap in r²SCAN+rVV10 of a compound of Sb, Te, Hg or Tl can be too wide as well as too narrow."], "values": {"sites": {"Sb": {"isomer_shift_mm_per_s": 1.13, "quadrupole_coupling_mm_per_s": -3.15, "Vzz_1e21_V_per_m2": 7.19, "asymmetry": 0.71, "Vzz_axis": "along b"}}}, "structure": {"cell": {"a": 7.528, "b": 4.423, "c": 9.309, "beta": 106.76}, "sites": [["Sr", "2e", 0.1894, 0.25, 0.3951], ["Sr", "2e", 0.2263, 0.25, 0.9698], ["Zn", "2e", 0.5143, 0.25, 0.7379], ["Sb", "2e", 0.6901, 0.25, 0.3018], ["P", "2e", 0.8259, 0.25, 0.8234]], "relaxed_in": "r²SCAN+rVV10", "starting_structure": "a calculated one from the Alexandria database"}, "ground_state": {"method": "r²SCAN+rVV10", "program": "dft", "energy_above_hull_meV_per_atom": 9, "magnetic_order": "none"}, "notes_on_the_results": {"notes": ["By Löwdin's projections, Sb's valence shell holds 1.59 s and 4.21 p electrons, of which the p orbital along the axis of Vzz holds 1.37 electrons, and the two across it 1.42 each on average. These counts move charge from anions to cations, so they compare only between sites with like neighbours, and to about 0.03 electron. In our tests an imbalance of under 0.2 electron followed the gradient poorly. In a few test crystals an s electron was worth about −19 mm/s of shift, and a p electron +1."]}, "run_times": {"this_property": ["r²SCAN+rVV10 single point with electric field gradients (10 atoms, 140 k-points): 10 s on 16 vCPUs (AMD EPYC).", "r²SCAN+rVV10 single point (10 atoms, 140 k-points): 11 s on 16 vCPUs (AMD EPYC).", "Together these used 5.6 vCPU-minutes."]}}